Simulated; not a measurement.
{"formula": "Ba12SrPd7", "space_group": "R-3", "property": "relaxed structure and formation energy", "method": {"name": "r²SCAN", "program": "dft", "known_error": "On alloys and other crystals with few anions or none in our tests, it missed measured formation enthalpies by 0.05 eV per atom and volumes by 1.5% on average. Its competing phases and elements may have used any of our builds. Put on one zero, their energies agreed within 0.13 meV per atom in nine of ten, but about one magnetic run in fifty ended in another state."}, "notes": ["A learned potential took the relaxation's first steps, and DFT finished it. No distortion of lower symmetry was looked for, except any that an order of spins or orbitals brings, so the crystal may be unstable against one.", "The hull is built from a list of measured and predicted phases of these elements, in the same method. Most of those were relaxed by a learned potential and then loosely by DFT, which in a few left the potential's cell as it was.", "In our tests the cohesive energies of 22 transition metals missed by 0.4 eV per atom on average, and a compound carries its elements' errors in proportion.", "The states at the Fermi level are averaged over about 0.1 eV.", "A label such as Ba1 counts that element's sites, in the structure's order.", "The formation energy is relative to bcc Ba, fcc Sr (ferromagnetic in r²SCAN, unlike the real metal; the moments lower that metal by about 8 meV per Sr atom) and fcc Pd (ferromagnetic in r²SCAN, unlike the real metal; the moments lower that metal by about 10 meV per Pd atom).", "Our list of phases has no other structure of this formula, so none was compared."], "structure": {"cell": {"a": 16.459, "c": 11.196}, "sites": [["Ba", "18f", 0.0295, 0.4425, 0.6618], ["Ba", "18f", 0.0484, 0.8792, 0.3259], ["Sr", "3a", 0, 0, 0], ["Pd", "3b", 0, 0, 0.5], ["Pd", "18f", 0.0497, 0.8681, 0.834]], "relaxed_in": "r²SCAN", "before_relaxation": {"source": "a calculated one from the Alexandria database", "space_group": "R-3", "cell": {"a": 16.521, "c": 11.279}, "sites": [["Ba", "18f", 0.0285, 0.4412, 0.6626], ["Ba", "18f", 0.0483, 0.8773, 0.3272], ["Sr", "3a", 0, 0, 0], ["Pd", "3b", 0, 0, 0.5], ["Pd", "18f", 0.0498, 0.8686, 0.834]]}}, "values": {"formation_energy_eV_per_atom": -0.441, "energy_above_hull_meV_per_atom": 28, "cohesive_energy_eV_per_atom": 3.19, "band_gap_eV": 0.0, "states_at_fermi_level_per_eV_per_atom": 0.4, "unenhanced_sommerfeld_coefficient_mJ_per_K2_per_mol_of_atoms": 0.95, "density_g_per_cm3": 4.7, "volume_Å3_per_atom": 43.78, "magnetic_order": "none", "dimensions_of_bonding": 3, "is_polar": false, "nearest_neighbours_Å": {"Ba–Pd": 3.12, "Sr–Pd": 3.26}, "neighbours": {"Ba1": "3 Pd (1 at 3.13, 1 at 3.19 and 1 at 3.20 Å)", "Ba2": "3 Pd (1 at 3.12, 1 at 3.16 and 1 at 3.17 Å)", "Sr": "6 Pd at 3.26 Å [octahedron]", "Pd1": "6 Ba at 3.16 Å [octahedron, angles 86 to 94°]", "Pd2": "5 Ba at 3.12 to 3.20 Å and 1 Sr at 3.26 Å"}, "lowest_mixture_of_other_formulas": [{"formula": "Ba2Pd", "space_group": "R3m", "share_of_atoms": 0.85, "formation_energy_eV_per_atom": -0.452, "structure_is_from": "OQMD"}, {"formula": "Sr3Pd2", "space_group": "R-3", "share_of_atoms": 0.083, "formation_energy_eV_per_atom": -0.538, "structure_is_by_analogy": true}, {"formula": "BaPd", "space_group": "P6_3/mmc", "share_of_atoms": 0.067, "formation_energy_eV_per_atom": -0.589, "structure_is_from": "the Materials Project"}], "energy_above_that_mixture_meV_per_atom": 28}, "notes_on_the_results": {"notes": ["No lower state came from starting with parallel spins.", "Any gap is under 0.05 eV, as the valence and conduction bands touch or nearly do."]}, "run_times": {"relaxation_and_ground_state": ["The learned potential PET-MAD, first guess at the structure, which DFT may not use (20 atoms): 14 s on 4 vCPUs (AMD EPYC).", "r²SCAN single point, 4 runs (20 atoms): from 13 s (54 k-points, light settings) to 43 s (54 k-points, spin-polarised, light settings) on 16 vCPUs, summing to 96 s.", "r²SCAN relaxation, 2 runs (20 atoms): 20 s (4×4×4 k-mesh, 5 steps) and 37 s (5×5×5 k-mesh, 2 steps) on 16 vCPUs.", "r²SCAN single point with band energies (20 atoms, 4×4×4 k-mesh, bands at 46 k-points): 37 s on 16 vCPUs (Intel Xeon).", "Together these used 52 vCPU-minutes."]}}